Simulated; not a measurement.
{"formula": "Ba2TiSe4", "space_group": "P2_1/m", "property": "band gap", "method": {"name": "HSE06, without phonons or spin–orbit coupling, but for the values that name the coupling", "program": "dft", "known_error": "In our tests on 150 semiconductors to which it gave 1 to 4 eV, HSE06 missed the measured gap by 0.3 eV on average, and was up to about 1 eV too narrow in ionic ones."}, "notes": ["HSE06's band edges were sought on its k-mesh, at points where the ground state's bands lie at or near their edges, and where its own levels pointed to a narrower gap. So a place that symmetry doesn't fix is usually taken from those bands, and is only rough.", "Coordinates of k are in the reciprocal axes of the conventional cell."], "values": {"band_gap_eV": 2.7, "gap_type": "indirect, but nearly direct", "valence_top_at": "near k = (0.44, 0, 0.19)", "conduction_bottom_at": "zone-boundary point k = (0.5, 0, 0)", "least_direct_gap_eV": 2.73, "least_direct_gap_at": "zone-boundary point k = (0.5, 0, 0)", "band_gap_with_spin_orbit_eV": 2.68}, "structure": {"cell": {"a": 7.06, "b": 7.023, "c": 9.27, "beta": 109.28}, "sites": [["Ba", "2e", 0.2087, 0.25, 0.0408], ["Ba", "2e", 0.2935, 0.25, 0.5792], ["Ti", "2e", 0.791, 0.25, 0.2096], ["Se", "2e", 0.5793, 0.25, 0.3633], ["Se", "2e", 0.6269, 0.25, 0.9398], ["Se", "4f", 0.0157, 0.5088, 0.2754]], "relaxed_in": "r²SCAN+rVV10", "starting_structure": "a calculated one from the Alexandria database"}, "ground_state": {"method": "r²SCAN+rVV10", "program": "dft", "energy_above_hull_meV_per_atom": 0, "band_gap_eV": 2.16, "magnetic_order": "none"}, "notes_on_the_results": {"notes": ["At their nearest, the two edges' k-points lie 0.13 Å⁻¹ apart.", "The gap with spin–orbit coupling is HSE06's, less the 0.02 eV that the coupling takes from the gap in r²SCAN on this structure."]}, "run_times": {"this_property": ["HSE06 single point with band energies (14 atoms, 24 k-points, bands at 7 k-points): 47 s on 16 vCPUs (AMD EPYC).", "r²SCAN single point (14 atoms, 24 k-points): 26 s on 4 vCPUs (AMD EPYC).", "r²SCAN single point (14 atoms, 96 k-points): 11 s on 16 vCPUs (AMD EPYC).", "r²SCAN single point with band energies, 3 runs (14 atoms, 24 k-points): from 11 s (bands at 30 k-points) to 17 s (bands at 76 k-points) on 16 vCPUs (AMD EPYC), summing to 41 s.", "r²SCAN+SOC single point with band energies (14 atoms, 24 k-points, with a search for the band edges over many further k-points): 32 s on 16 vCPUs (AMD EPYC).", "Together these used 37 vCPU-minutes.", "Of these, the runs added for a study of the band edges with spin–orbit coupling (methods run: r²SCAN, r²SCAN+SOC) used 24 vCPU-minutes.", "A calculation may also rest on runs that weren't added for it."]}}